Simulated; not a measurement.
{"formula": "Mn2RhO6", "space_group": "P-31m", "property": "band gap and magnetic moments under pressure", "method": {"name": "r²SCAN+U+rVV10 (U = 1.7 eV on Mn), from cells of slightly less and more volume with the shape and atoms relaxed, at 0 K", "program": "dft", "known_error": "In our tests of r²SCAN on nine mostly stiff crystals without moments, the gap's dE/d ln V was on average 1.0 eV from the measured one and its dE/dP 7 meV per GPa, though a soft crystal's error per GPa can be many times that, and those tests say nothing of a magnet's slopes."}, "notes": ["Its molecules, chains or layers are only weakly bound to one another, so the modulus, and any slope per GPa, is rough.", "The remaining notes are on the crystal's structure and ground state.", "r²SCAN+U+rVV10 can choose the wrong magnetic order, or give one to a crystal that really has none."], "caution": "Some of these results are doubtful; see the notes after them.", "structure": {"cell": {"a": 5.052, "c": 4.369}, "sites": [["Mn", "2c", "1/3", "2/3", 0], ["Rh", "1a", 0, 0, 0], ["O", "6k", 0.3449, 0, 0.2191]], "relaxed_in": "r²SCAN+U+rVV10 (U = 1.7 eV on Mn)", "starting_structure": "a calculated one from the Alexandria database"}, "values": {"gap_slope_with_pressure_meV_per_GPa": -18.0, "gap_slope_with_log_volume_eV": 0.79, "least_direct_gap_slope_with_log_volume_eV": 1.23, "log_moment_slope_with_log_volume": 0.14, "hydrostatic_bulk_modulus_GPa": 44.0}, "ground_state": {"method": "r²SCAN+U+rVV10", "program": "dft", "energy_above_hull_meV_per_atom": 161, "band_gap_eV": 0.09, "magnetic_order": "ferrimagnetic"}, "notes_on_the_results": {"notes": ["With 1% less and more volume (steps of 0.01 in ln V), and the shape and atoms relaxed, in the same magnetic order, the pressure changes by +0.47 and −0.41 GPa, which is a bulk modulus of 44.0 GPa. Each 1% of volume changes a by 0.06% and c by 0.87%.", "The r²SCAN+U+rVV10 gap changes by −8 meV when squeezed and by +8 meV when stretched, so dE/d ln V is 0.79 eV and dE/dP is −18.0 meV per GPa.", "The least direct gap changes by −13 meV when squeezed and by +12 meV when stretched, so its dE/d ln V is 1.23 eV and its dE/dP is −27.9 meV per GPa.", "The integral of the spin density's size, which is 0.84 μB per atom, changes by −0.14% when squeezed and by +0.14% when stretched, so d ln m/d ln V is 0.14. The net moment doesn't change.", "A slope of under 1 eV in the volume is within the method's error, so even its sign is unsure.", "The remaining notes are on the crystal's structure and ground state.", "The crystal has moments on Rh, which has no U, and in our tests on such compounds so narrow a gap in r²SCAN+U+rVV10 was typically a seventh of HSE06's.", "The ground state leaves out spin–orbit coupling, which is strong on Rh, and can change or remove the moments, and with them the order and any gap."]}, "run_times": {"this_property": ["r²SCAN+U+rVV10 relaxation in a fixed cell, 5 runs (9 atoms, 576 k-points, spin-polarised): from 8 s to 24 s (both of those: 1 step) on 16 vCPUs (Intel Xeon), summing to 83 s.", "r²SCAN+U+rVV10 single point with band energies, 3 runs (9 atoms, 576 k-points, spin-polarised): from 12 s (bands at 141 k-points) to 16 s (bands at 193 k-points) on 16 vCPUs (Intel Xeon), summing to 41 s.", "Together these used 33 vCPU-minutes."]}}